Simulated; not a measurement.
{"material": "amorphous SiO₂/largely crystalline HfO₂ with an oxide layer of Po, at 3.6×10¹⁴ cations/cm²", "family": "thinner and thicker dipole layers between amorphous silica and largely crystalline hafnia", "design": {"dopant": "Po", "codopant": null, "share": 50, "cations": 4}, "added_cations_1e14_per_cm2": {"Po": 3.63}, "method": "Learned potentials made this structure. NEP89 quenched the two films, and PET-MAD relaxed them, and then, with every mass set to 25 u, melted the middle of the stack at 5000 K, held it at 3200 K for 4.5 ps, cooled it to 1400 K in 9 ps and then to 100 K, and relaxed it. r²SCAN at 500 eV (PAW, Γ point, dipole correction) then relaxed it for up to 12 steps, towards 0.12 eV/Å. Atoms tagged 0 stayed where the potentials put them, and those tagged 2 moved as one body. The undoped stacks' and crystalline oxides' values were calculated beforehand in the DFT code, with the same PAW files. A threshold shift is the vacuum step of a blank, which is the same stack with a layer of HfO₂, less this stack's. The blank's layer has as many cations as this one. What HSE06 adds to the blank is taken from a blank with eight. No cell was tested for whether bonds still join the silica to the hafnia.", "check_against_measurements": "At this dose the method failed its check. With La, Al and Y, mean shifts from the blank were 0.165 V off, where predicting no shift gives 0.166, though the three came out in the measured order. From the stack with no layer, which wasn't the check's zero, they were 0.05 V off. The measured values were interpolated or scaled from other doses, and the other elements and quantities are unchecked at this one. No measured shift was compared for Po.", "limits": "There is no silicon channel, gate metal or fixed charge, and the layer was put at the interface by hand. The potentials have no explicit long-range electrostatics. PET-MAD's energies favour large dipoles more than r²SCAN's do, so it probably exaggerates differences between layers. The slab's free faces can set its gap. The melt's height is fixed by an assumed volume for each oxide, which the added thickness mostly repeats.", "note": "This is one small glass. Its step scatters from glass to glass by 0.6 to 1.2 V, depending on the layer, so only the mean of many is a prediction. A state's shares are as the DFT code divides it among the atoms, and another division would give other shares.", "zero_of_the_shifts": "The blank only adds HfO₂ to HfO₂, which should shift nothing, yet its vacuum step lies 0.21 ± 0.05 V from that of the stack with no layer, for an unknown cause. So the zero of these shifts is unsure by about that much, and those from the blank were mostly more negative than the measured ones.", "threshold_shift_of_all_cells_V": {"mean": -0.795, "standard_error": 0.072, "cells": 125, "mean_from_the_stack_with_no_layer": -0.567}, "r2SCAN": {"vacuum_step_hafnia_less_silica_eV": -2.059, "slab_gap_eV": 3.815, "highest_filled_state_shares": {"O": 0.87, "Si": 0.02, "Hf": 0.02, "Po": 0.09}, "lowest_empty_state_shares": {"O": 0.44, "Si": 0.01, "Hf": 0.04, "Po": 0.51}, "threshold_shift_V": 0.272, "largest_force_left_eV_per_angstrom": 0.09, "dopants": {"Po": {"effective_coordination_number": 3.67, "oxygen_bond_angstrom": 2.068, "share_of_its_oxygens_on_Si": 0.57, "share_of_its_oxygens_on_Hf": 0.29}}, "Si_O_Si_bridges": 42, "oxygens_on_one_Si": 12, "O_O_bonds": 0}, "structure_from_the_learned_potentials": {"cell_angstrom": [10.5, 10.5, 28.0], "elements": "O O O O O Si Si O Si Si Si Si O O O O O O Si O O O Si O Si Si O Si Si O O O O O O Si O O O O Si O O O O Si Si Si O O O Si Si Si O O O O O O O Si O O O Si O O Si Si O O Hf O O O Hf Hf O O O O Hf O O Hf O O Hf O Hf O O O Hf O O O O O Hf Hf O O O O O O O Hf O O O O O O O Hf Hf Hf Hf O O O O O Hf O O Hf Hf O O Hf Hf O O Hf Hf O Hf Hf O O Po Po O O O O O O O Po O Po", "tags": "000111011101001011000011101100111010001100010100101011000010011110001111122112112121112111222211122221122222211211121122211122222212112112111221111111111111", "positions_angstrom": [[0.65, 7.372, 8.579], [7.923, 1.244, 8.808], [8.606, 9.774, 5.795], [2.401, 3.672, 10.417], [0.535, 3.703, 12.308], [7.521, 7.062, 9.946], [7.054, 9.508, 6.238], [6.317, 8.06, 10.401], [8.084, 2.836, 9.165], [5.703, 8.369, 11.872], [3.577, 5.791, 7.17], [1.267, 9.062, 14.166], [9.646, 9.429, 8.103], [1.666, 3.479, 5.243], [8.983, 7.749, 10.111], [0.365, 2.667, 7.341], [7.952, 7.452, 15.275], [2.501, 6.096, 11.339], [6.63, 6.561, 6.973], [2.725, 1.775, 6.865], [2.504, 6.864, 6.571], [7.392, 6.573, 8.418], [1.867, 2.914, 11.755], [1.402, 1.405, 11.332], [6.15, 4.52, 10.885], [6.426, 0.661, 8.545], [5.492, 0.423, 9.781], [6.639, 8.034, 14.506], [10.016, 9.482, 6.535], [9.395, 3.806, 5.47], [9.344, 3.082, 10.14], [6.904, 8.023, 12.904], [4.179, 6.071, 16.779], [0.58, 0.2, 6.352], [6.079, 4.058, 12.432], [1.262, 1.297, 7.354], [8.175, 3.65, 7.783], [7.003, 2.709, 5.544], [6.72, 3.32, 9.944], [4.735, 5.052, 10.351], [0.353, 3.848, 6.194], [1.536, 0.612, 8.783], [5.041, 6.431, 7.262], [3.108, 10.092, 10.596], [3.737, 4.37, 6.424], [4.304, 5.866, 15.117], [5.783, 1.675, 5.853], [3.136, 2.977, 5.859], [7.314, 5.7, 10.838], [4.432, 2.27, 5.126], [4.238, 1.802, 11.599], [7.929, 3.869, 6.197], [3.115, 5.104, 10.182], [1.605, 0.146, 10.321], [6.676, 9.743, 7.811], [6.801, 7.912, 6.068], [5.627, 1.62, 7.488], [6.175, 0.134, 5.412], [5.276, 9.916, 12.091], [0.434, 5.36, 6.811], [0.163, 8.031, 6.118], [10.209, 8.496, 9.322], [0.52, 9.423, 10.391], [4.38, 7.533, 12.22], [0.393, 8.083, 15.123], [0.928, 6.899, 7.024], [2.892, 5.455, 8.602], [7.207, 5.324, 6.086], [4.487, 0.35, 11.015], [2.895, 7.023, 12.634], [8.825, 1.693, 12.758], [1.553, 3.541, 17.12], [10.394, 2.264, 17.406], [1.517, 0.023, 20.861], [10.261, 8.129, 22.871], [6.757, 5.825, 19.024], [10.38, 7.545, 16.904], [3.264, 1.44, 21.344], [1.765, 8.164, 12.859], [3.229, 3.907, 18.922], [6.766, 0.07, 22.816], [2.708, 9.464, 14.863], [10.262, 6.688, 21.348], [1.59, 1.087, 17.222], [9.159, 5.874, 16.91], [8.685, 5.093, 18.78], [5.013, 7.803, 21.057], [3.29, 9.102, 19.228], [1.658, 10.386, 18.806], [1.386, 8.836, 17.587], [5.014, 9.276, 22.446], [8.525, 5.275, 20.862], [3.264, 0.071, 22.817], [8.51, 7.801, 21.06], [3.283, 2.425, 17.372], [3.287, 1.203, 19.13], [8.108, 3.638, 17.453], [6.76, 8.129, 22.874], [5.013, 2.554, 21.054], [6.765, 5.319, 22.816], [5.014, 4.026, 22.445], [1.457, 4.93, 18.686], [4.451, 8.947, 17.013], [10.266, 5.32, 22.821], [3.264, 5.321, 22.819], [3.264, 8.131, 22.872], [8.525, 0.023, 20.862], [1.516, 5.273, 20.862], [10.266, 0.069, 22.819], [4.37, 10.276, 15.513], [9.159, 4.904, 14.108], [8.514, 2.552, 21.059], [3.32, 6.425, 19.228], [0.335, 10.347, 13.849], [3.095, 6.292, 14.113], [1.513, 7.801, 21.061], [5.076, 0.854, 17.194], [3.039, 7.706, 17.701], [3.262, 6.691, 21.346], [6.761, 6.69, 21.348], [1.514, 9.276, 22.447], [1.523, 6.332, 17.238], [9.321, 8.78, 17.966], [10.317, 0.93, 19.167], [5.018, 0.027, 20.861], [10.266, 2.879, 22.868], [8.514, 9.275, 22.446], [6.762, 2.88, 22.87], [1.517, 2.552, 21.057], [1.516, 4.025, 22.446], [8.344, 10.203, 18.803], [3.266, 2.879, 22.871], [6.694, 9.083, 18.877], [4.879, 5.102, 18.631], [6.763, 1.442, 21.346], [10.266, 3.745, 18.896], [10.04, 2.24, 15.42], [8.517, 4.025, 22.446], [5.058, 10.111, 18.8], [5.259, 3.46, 17.544], [6.808, 2.12, 17.151], [10.265, 1.438, 21.345], [5.015, 5.276, 20.86], [8.568, 0.948, 17.22], [8.98, 0.782, 14.588], [4.702, 2.724, 13.539], [4.717, 4.338, 14.92], [6.739, 1.213, 19.181], [6.103, 9.502, 14.875], [7.06, 2.0, 15.206], [10.266, 6.358, 19.21], [5.557, 6.847, 14.784], [2.808, 3.294, 13.053], [9.064, 3.623, 12.172], [3.69, 1.729, 15.39], [7.813, 5.299, 15.452]]}, "structure_after_r2SCAN": {"cell_angstrom": [10.5, 10.5, 28.0], "elements": "O O O O O Si Si O Si Si Si Si O O O O O O Si O O O Si O Si Si O Si Si O O O O O O Si O O O O Si O O O O Si Si Si O O O Si Si Si O O O O O O O Si O O O Si O O Si Si O O Hf O O O Hf Hf O O O O Hf O O Hf O O Hf O Hf O O O Hf O O O O O Hf Hf O O O O O O O Hf O O O O O O O Hf Hf Hf Hf O O O O O Hf O O Hf Hf O O Hf Hf O O Hf Hf O Hf Hf O O Po Po O O O O O O O Po O Po", "tags": "000111011101001011000011101100111010001100010100101011000010011110001111122112112121112111222211122221122222211211121122211122222212112112111221111111111111", "positions_angstrom": [[0.65, 7.372, 8.579], [7.923, 1.244, 8.808], [8.606, 9.774, 5.795], [2.588, 3.512, 10.368], [0.719, 3.606, 12.261], [7.547, 7.046, 9.94], [7.054, 9.508, 6.238], [6.34, 8.044, 10.388], [8.184, 2.807, 9.145], [5.775, 8.282, 11.882], [3.577, 5.791, 7.17], [1.346, 8.829, 14.028], [9.646, 9.429, 8.103], [1.666, 3.479, 5.243], [8.995, 7.749, 10.112], [0.365, 2.667, 7.341], [8.145, 7.103, 15.152], [2.666, 5.887, 11.342], [6.63, 6.561, 6.973], [2.725, 1.775, 6.865], [2.504, 6.864, 6.571], [7.392, 6.573, 8.418], [2.065, 2.786, 11.735], [1.482, 1.302, 11.358], [6.242, 4.488, 10.901], [6.426, 0.661, 8.545], [5.55, 0.405, 9.822], [6.821, 7.757, 14.468], [10.016, 9.482, 6.535], [9.395, 3.806, 5.47], [9.514, 3.0, 10.032], [7.015, 7.92, 12.865], [4.361, 5.748, 16.736], [0.58, 0.2, 6.352], [6.079, 4.026, 12.435], [1.262, 1.297, 7.354], [8.175, 3.65, 7.783], [7.003, 2.709, 5.544], [6.908, 3.273, 10.06], [4.866, 4.953, 10.213], [0.353, 3.848, 6.194], [1.536, 0.612, 8.783], [5.041, 6.431, 7.262], [3.142, 9.97, 10.518], [3.737, 4.37, 6.424], [4.472, 5.613, 15.074], [5.783, 1.675, 5.853], [3.136, 2.977, 5.859], [7.372, 5.698, 10.858], [4.432, 2.27, 5.126], [4.168, 1.64, 11.629], [7.929, 3.869, 6.197], [3.24, 4.971, 10.119], [1.644, 0.082, 10.296], [6.676, 9.743, 7.811], [6.801, 7.912, 6.068], [5.627, 1.62, 7.488], [6.175, 0.134, 5.412], [5.282, 9.815, 12.119], [0.434, 5.36, 6.811], [0.163, 8.031, 6.118], [10.211, 8.49, 9.313], [0.537, 9.391, 10.388], [4.501, 7.389, 12.257], [0.529, 7.83, 15.017], [0.928, 6.899, 7.024], [2.892, 5.455, 8.602], [7.207, 5.324, 6.086], [4.495, 0.225, 10.999], [3.03, 6.813, 12.622], [8.93, 1.634, 12.633], [1.684, 3.079, 17.033], [10.564, 1.755, 17.297], [1.631, -0.58, 20.782], [10.375, 7.526, 22.792], [6.855, 5.386, 19.01], [10.504, 7.144, 16.736], [3.378, 0.837, 21.265], [1.846, 7.899, 12.759], [3.33, 3.427, 18.842], [6.879, -0.533, 22.736], [2.791, 9.281, 14.659], [10.376, 6.085, 21.268], [1.756, 0.607, 17.129], [9.251, 5.488, 16.841], [8.777, 4.638, 18.686], [5.126, 7.2, 20.978], [3.418, 8.588, 19.176], [1.793, 9.899, 18.728], [1.48, 8.37, 17.524], [5.127, 8.673, 22.367], [8.638, 4.672, 20.782], [3.377, -0.532, 22.738], [8.624, 7.198, 20.98], [3.427, 1.99, 17.323], [3.422, 0.692, 19.064], [8.053, 3.322, 17.313], [6.873, 7.526, 22.795], [5.127, 1.951, 20.975], [6.879, 4.716, 22.737], [5.128, 3.423, 22.365], [1.544, 4.456, 18.58], [4.393, 8.612, 16.87], [10.38, 4.717, 22.742], [3.378, 4.718, 22.74], [3.378, 7.528, 22.792], [8.638, -0.58, 20.782], [1.63, 4.67, 20.783], [10.38, -0.534, 22.74], [4.474, 9.956, 15.386], [9.208, 4.507, 14.112], [8.628, 1.949, 20.98], [3.398, 5.904, 19.15], [0.364, 10.063, 13.681], [3.251, 6.098, 14.114], [1.627, 7.198, 20.981], [5.16, 0.461, 17.104], [3.135, 7.25, 17.651], [3.376, 6.088, 21.267], [6.875, 6.087, 21.268], [1.628, 8.673, 22.367], [1.618, 5.884, 17.139], [9.423, 8.328, 17.829], [10.452, 0.404, 19.072], [5.132, -0.576, 20.782], [10.379, 2.276, 22.789], [8.628, 8.672, 22.367], [6.876, 2.277, 22.791], [1.63, 1.948, 20.978], [1.63, 3.422, 22.367], [8.448, 9.735, 18.686], [3.38, 2.276, 22.792], [6.791, 8.619, 18.659], [4.989, 4.641, 18.583], [6.877, 0.839, 21.266], [10.324, 3.247, 18.723], [10.153, 1.874, 15.338], [8.631, 3.422, 22.366], [5.159, 9.648, 18.684], [5.35, 3.029, 17.476], [6.915, 1.693, 17.042], [10.379, 0.835, 21.265], [5.129, 4.673, 20.781], [8.682, 0.561, 17.143], [9.058, 0.565, 14.348], [4.82, 2.554, 13.506], [4.896, 4.088, 14.911], [6.835, 0.702, 19.091], [6.285, 9.196, 14.945], [7.127, 1.643, 15.097], [10.394, 5.826, 19.153], [5.747, 6.556, 14.723], [2.957, 3.22, 13.063], [9.277, 3.542, 12.04], [3.878, 1.441, 15.268], [7.881, 4.984, 15.416]]}, "run_times": ["melt and quench of 2 cells with the learned potential PET-MAD, 64 runs (156 atoms): 1,996 to 5,693 s each on 4 vCPUs (AMD EPYC, Intel Xeon).", "r²SCAN relaxation, 128 runs (156 atoms): 351 to 2,498 s each on 16 vCPUs (AMD EPYC, Intel Xeon).", "HSE06 single point, 4 runs (156 atoms): 860 to 1,402 s each on 16 vCPUs (AMD EPYC, Intel Xeon)."]}